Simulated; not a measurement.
{"formula": "SrCaZnSbAs", "space_group": "Cmc2_1", "property": "surface energy and band edges", "of": {"face": "(0 1 0)", "termination": "Sr, with As at 2.03 Å beneath it as cut"}, "method": {"name": "r²SCAN+rVV10 on a slab, with HSE06 for the band edges that are marked so", "program": "dft", "known_error": "In our tests on ten faces, ionisation energies were on average 0.4 eV off in HSE06 and 0.8 in r²SCAN, and up to 1.1 and 1.7 too low (MgO), and seven faces' affinities 0.3 and 0.4 eV off on average, and up to 0.9 and 1.2; the surface energy is untested."}, "notes": ["The band edges are the crystal's own, and leave out the face's states in the gap.", "The cut isn't flat, but goes round some atoms.", "The cut breaks 12.1 Sr–Sb (3.33 Å) and 6.1 Sr–As (3.09 Å) bonds per nm², for the two new faces together.", "The slab is bare and stoichiometric. A learned potential (PET-OMat) chose its cut and starting positions, from which r²SCAN+rVV10 relaxed it, with its middle held. A reconstruction may have been missed.", "The values leave out spin–orbit coupling.", "The remaining notes are on the crystal's structure and ground state.", "Without spin–orbit coupling, a narrow gap in r²SCAN+rVV10 of a compound of Sb, Te, Hg or Tl can be too wide as well as too narrow."], "caution": "Some of these results are doubtful; see the notes after them.", "values": {"surface_energy_J_per_m2": 1.03, "ionisation_energy_eV": 1.9, "electron_affinity_eV": 1.21, "ionisation_energy_hse06_eV": 1.95, "electron_affinity_hse06_eV": 0.97, "gap_at_face_eV": 0.21, "filled_surface_states_above_valence_top_eV": 0.11, "empty_surface_states_below_conduction_bottom_eV": 0.38, "tensile_surface_stress_averaged_over_directions_N_per_m": 0.2, "outer_atoms_move_out_from_slab_middle_A": {"Sr": -1.14}}, "structure": {"cell": {"a": 4.392, "b": 16.537, "c": 7.512}, "sites": [["Sr", "4a", 0, 0.2175, 0], ["Ca", "4a", 0, 0.0285, 0.3551], ["Zn", "4a", 0, 0.4101, 0.1962], ["Sb", "4a", 0, 0.4305, 0.5681], ["As", "4a", 0, 0.1596, 0.609]], "relaxed_in": "r²SCAN+rVV10", "starting_structure": "a calculated one from the Open Quantum Materials Database", "slab": {"atoms": 30, "thickness_A": 24.8, "surface_cell": {"a": 4.39, "b": 7.51, "gamma": 90.0}}}, "ground_state": {"method": "r²SCAN+rVV10", "program": "dft", "energy_above_hull_meV_per_atom": 21, "magnetic_order": "none"}, "notes_on_the_results": {"notes": ["Relaxing moves Sr atoms by up to 1.6 Å, so the values are of a face that has rearranged, and may no longer end as it was cut.", "Another cut of this face gives 0.97 J/m²."]}, "run_times": {"this_property": ["The learned potential PET-OMat, first guess at the structure, which DFT may not use (10 atoms): 9 s on 4 vCPUs (Intel Xeon).", "The learned potential PET-OMat, screening and relaxations of candidate slabs, 3 runs (at most 128 atoms): from 42 s (1 face) to 4.0 min (13 faces) on 16 vCPUs, summing to 5.6 min.", "r²SCAN+rVV10 relaxation in a fixed cell, 8 runs (cell with vacuum): from 13 s (20 atoms, 18 k-points, 6 steps) to 1.9 min (80 atoms, 6 k-points, 6 steps) on 16 vCPUs, summing to 6.2 min.", "r²SCAN+rVV10 single point, 11 runs: from 9 s (20 atoms, 28 k-points, cell with vacuum) to 66 s (80 atoms, 8 k-points, cell with vacuum) on 16 vCPUs, summing to 5.2 min.", "r²SCAN+rVV10 single point, 4 runs: from 24 s (10 atoms, 120 k-points) to 27 s (20 atoms, 12 k-points, cell with vacuum) on 4 vCPUs, summing to 1.7 min.", "r²SCAN+rVV10 single point with band energies, 4 runs (cell with vacuum): from 65 s (30 atoms, 28 k-points, bands at 26 k-points) to 3.7 min (80 atoms, 8 k-points, bands at 14 k-points) on 16 vCPUs (AMD EPYC), summing to 7.5 min.", "r²SCAN+rVV10 single point with band energies, 2 runs (10 atoms, bands at 1 k-point): 12 s (72 k-points) and 13 s (80 k-points) on 4 vCPUs (AMD EPYC).", "HSE06 single point with band energies (10 atoms, 72 k-points, bands at 2 k-points): 32 s on 16 vCPUs (AMD EPYC).", "HSE06 single point, 4 runs (cell with vacuum): from 49 s (20 atoms, 12 k-points) to 2.4 min (50 atoms, 3 k-points) on 16 vCPUs (AMD EPYC), summing to 5.8 min.", "Together these used 8.4 vCPU-hours.", "These runs were for 4 cuts of its faces together."]}}